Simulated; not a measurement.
{"formula": "Y3Mg2Ir3Zn", "space_group": "Amm2", "property": "plasma frequency and Fermi velocity", "method": {"name": "r²SCAN", "program": "The DFT code and BoltzTraP2 26.3.1", "known_error": "In our tests on 28 metals, its plasma frequencies missed the measured ones by 13% in the median and were mostly too high, most of all in the magnets Fe and FeSn, at 1.7 and 2.6 times the measured."}, "notes": ["BoltzTraP2 interpolated the bands from 198 irreducible k-points. The sums over the Fermi surface are at 300 K, without spin–orbit coupling. The plasma frequency is Drude's, unscreened. All electrons are taken to have one mean free path λ, which isn't calculated. Correlations that make electrons heavier are left out."], "structure": {"cell": {"a": 4.028, "b": 12.443, "c": 7.146}, "sites": [["Y", "2a", 0, 0, 0], ["Y", "4d", 0, 0.2012, 0.372], ["Mg", "4e", 0.5, 0.1207, 0.7007], ["Ir", "2a", 0, 0, 0.5702], ["Ir", "4e", 0.5, 0.1662, 0.0796], ["Zn", "2b", 0.5, 0, 0.335]], "relaxed_in": "r²SCAN", "starting_structure": "a calculated one from the Open Quantum Materials Database"}, "values": {"plasma_frequency_eV": 3.28, "rms_fermi_velocity_1e5_m_per_s": 4.32, "resistivity_times_mean_free_path_1e-16_ohm_m2": 21.7, "lowest_plasma_frequency_eV": 3.12, "highest_plasma_frequency_eV": 3.37, "resistivity_times_mean_free_path_along_best_axis_1e-16_ohm_m2": 20.2, "resistivity_times_mean_free_path_along_worst_axis_1e-16_ohm_m2": 23.9}, "ground_state": {"method": "r²SCAN", "program": "dft", "energy_above_hull_meV_per_atom": 10, "magnetic_order": "none"}, "notes_on_the_results": {"notes": ["The plasma frequency is 3.37 eV along b, 3.34 along a and 3.12 along c, with a root mean square of 3.28. On their own k-mesh, these sums have 0.44 states per eV and atom at the Fermi level.", "The resistivity times λ is 20.2 × 10⁻¹⁶ Ω m² along a, 21.4 along b and 23.9 along c, with a harmonic mean of 21.7."]}, "run_times": {"this_property": ["r²SCAN single point with band energies (9 atoms, 240 k-points, bands at 80 k-points): 24 s on 4 vCPUs (AMD EPYC).", "r²SCAN single point with band energies, 2 runs (9 atoms, 240 k-points): 15 s (bands at 198 k-points) and 26 s (bands at 320 k-points) on 16 vCPUs (AMD EPYC).", "BoltzTraP2, band interpolation and Boltzmann transport, 2 runs (9 atoms, 6 bands): 4 s (80 irreducible k-points) and 5 s (198 irreducible k-points) on 4 vCPUs (AMD EPYC).", "Together these used 13 vCPU-minutes."]}}